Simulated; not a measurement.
{"formula": "EuGdAuTe3", "space_group": "P2_1/m", "property": "Mössbauer parameters", "of": {"nucleus": "197Au"}, "method": {"name": "r²SCAN+rVV10", "program": "dft", "known_error": "Those of linear gold(I) were 11 to 38% too small, and those of square-planar gold(III) up to 1.9 mm/s off, most of all where the measured one is near zero. These runs use the DFT code's usual PAW data, as the ground state did."}, "notes": ["The hyperfine field rests on the calculated magnetic order, leaves out its orbital and dipolar parts, which can be as large, and isn't given as a value. It has hardly been tested at this nucleus, and may be several times off.", "Spin–orbit coupling is left out, which can move the gradients at and beside Eu, Gd, Au and Te. In our tests it moved some heavy elements' by next to nothing, and Bi's in Bi₂Se₃ by over half.", "The gradients are those of the magnetic state, whose order, uneven filling of the orbitals or slight distortion can give a site a gradient or an asymmetry that the structure's symmetry forbids.", "The remaining notes are on the crystal's structure and ground state.", "r²SCAN can make the volume of a compound of divalent Eu 5% too small."], "caution": "The crystal's structure or ground state is in some doubt; see the notes after the results.", "structure": {"cell": {"a": 8.476, "b": 4.328, "c": 10.177, "beta": 103.41}, "sites": [["Eu", "2e", 0.2086, 0.25, 0.2782], ["Gd", "2e", 0.6827, 0.25, 0.1699], ["Au", "2e", 0.0905, 0.25, 0.5872], ["Te", "2e", 0.0689, 0.25, 0.8557], ["Te", "2e", 0.5818, 0.25, 0.852], ["Te", "2e", 0.7195, 0.25, 0.4748]], "relaxed_in": "r²SCAN+rVV10", "starting_structure": "a calculated one from the Open Quantum Materials Database"}, "values": {"sites": {"Au": {"isomer_shift_mm_per_s": null, "quadrupole_splitting_mm_per_s": 1.03, "Vzz_1e21_V_per_m2": 9.24, "asymmetry": 0.56, "Vzz_axis": "towards a neighbouring Te", "contact_hyperfine_field_T": null}}}, "ground_state": {"method": "r²SCAN+rVV10", "program": "dft", "energy_above_hull_meV_per_atom": 5, "magnetic_order": "ferromagnetic", "kind_of_order_is_decided_in_this_method": false}, "notes_on_the_results": {"notes": ["The parameters are for atoms at rest. Velocities are for the γ ray of 77.3 keV. The splitting has the sign of eQVzz, for the ground level's tabulated quadrupole moment Q of +547 mb (Stone, IAEA, INDC(NDS)-0833, 2021).", "At Au the isomer shift comes out as −0.80 mm/s.", "At Au the calculation gives a contact hyperfine field of +7.1 T, counted as positive along the crystal's net spin moment.", "By Löwdin's projections in the DFT code, Au's d orbitals hold 9.75 electrons, and dxy + dx²−y² − (dxz + dyz)/2 − dz² is −0.01, with z along the axis of Vzz. These counts move charge from anions to cations, so they compare only between sites with like neighbours, and to about 0.03 electron. A positive imbalance makes Vzz more positive, but uneven p orbitals, which aren't counted, often outweigh it.", "The isomer shift is against a source in Pt, from the density at the nucleus by a straight line that is fitted to the measured shifts of 12 sites. It misses those by nearly a fifth of their range, so the shift isn't given as a value.", "The remaining notes are on the crystal's structure and ground state.", "The magnetic order is undecided, since the lowest states are too close to rank with confidence.", "r²SCAN puts europium's filled 4f states too high, which often closes a gap, and then makes its magnetic order unreliable. In that functional the crystal's electrons nearly fill whole bands, so the real one may well be a semiconductor.", "r²SCAN+rVV10 can choose the wrong magnetic order in a metal."]}, "run_times": {"this_property": ["r²SCAN+rVV10 single point with electric field gradients (12 atoms, 540 k-points, spin-polarised): 5.5 min on 16 vCPUs (Intel Xeon).", "r²SCAN+rVV10 single point with electric field gradients on a coarser k-mesh as a check (12 atoms, 240 k-points, spin-polarised): 3.9 min on 16 vCPUs (Intel Xeon).", "r²SCAN+rVV10 single point, with its SCF unconverged (12 atoms, 240 k-points, spin-polarised): 8.7 min on 16 vCPUs (Intel Xeon).", "r²SCAN+rVV10 single point (12 atoms, 240 k-points, spin-polarised): 8.3 min on 32 vCPUs (Intel Xeon).", "Together these used 9.3 vCPU-hours."]}}